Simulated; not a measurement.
{"formula": "RbH5P2O8", "space_group": "C2/c", "property": "large polarons", "method": {"name": "r²SCAN, by Fröhlich's model and Feynman's solution of it, from the band masses, the Born charges and the vibrations at Γ", "program": "dft", "known_error": "In our tests on six simple semiconductors and halides, the electrons' coupling lay within 20% of the value that follows from measurements in five (listed by Devreese, arXiv:cond-mat/0004497) and was half of it in CuCl (whose measured phonon we took from memory), and holes, edges of d or f bands and compounds of Pb, Bi or Po weren't tested."}, "notes": ["Masses are in electron masses, at the polar phonons' energy from each band edge, and α is the Fröhlich coupling. The model leaves out short-range forces, which can trap a carrier whatever its α.", "Here k is in the reciprocal vectors of the cell that is given.", "The remaining notes are on the crystal's structure and ground state.", "The gap in r²SCAN is typically 20 to 30% too narrow, by our tests."], "caution": "Some of these results are doubtful; see the notes after them.", "structure": {"cell": {"a": 10.263, "b": 7.778, "c": 9.578, "beta": 102.03}, "sites": [["Rb", "4a", 0, 0, 0], ["H", "4e", 0, 0.304, 0.25], ["H", "8f", 0.1574, 0.4599, 0.4804], ["H", "8f", 0.181, 0.2619, 0.8209], ["P", "8f", 0.1822, 0.4469, 0.1981], ["O", "8f", 0.0819, 0.2994, 0.1777], ["O", "8f", 0.1497, 0.4153, 0.5766], ["O", "8f", 0.179, 0.1311, 0.8136], ["O", "8f", 0.1897, 0.4573, 0.8368]], "relaxed_in": "r²SCAN", "starting_structure": "a calculated one from the Materials Project"}, "values": {"electron_frohlich_coupling": null, "electron_polaron_binding_meV": null, "electron_polaron_mass_m_e": null, "hole_frohlich_coupling": null, "hole_polaron_binding_meV": null, "hole_polaron_mass_m_e": null, "mean_longitudinal_polar_phonon_meV": null}, "ground_state": {"method": "r²SCAN", "program": "dft", "energy_above_hull_meV_per_atom": 0, "magnetic_order": "none"}, "notes_on_the_results": {"notes": ["A vibration at Γ is imaginary, at 418i cm⁻¹, so the crystal would distort. That vibration's kinetic energy is 56% H, 25% O and 19% P.", "ε∞ is 2.22. What follows is for the undistorted crystal, and leaves out any vibration that stays imaginary with the long wave's own field. By the others, 1/ε∞ − 1/ε₀, as a mean over directions, is 0.857, which is over 1/ε∞, as it can be only in an unstable crystal. The longitudinal polar modes that screen most lie between 2 and 150 meV. One mean stands for them only roughly. Of all this, only ε∞ counts as a value.", "Electrons, at Γ: the conductivity mass is 0.51, and α uses ⟨√m⟩² = 0.51. Summed over the polar modes, α is 21.18, and with a mean phonon of 20 meV the length √(ħ/2mω) is 19.5 Å. The polaron is bound by 985 meV, and its mass is 1900. The polaron's binding and mass are unsure, since so strongly coupled a carrier may well trap itself and hop, which a large polaron's model doesn't describe. None of these numbers for the electrons counts as a value, since the crystal would distort.", "Holes, at a point near k = (0.92, 0, −0.28): the conductivity mass is 13, and α uses ⟨√m⟩² = 22, over 2 bands. Summed over the polar modes, α is 111.83, and with a mean phonon of 21 meV the length √(ħ/2mω) is 2.9 Å. The polaron is bound by 28400 meV, and its mass is 440000000. With the band's anisotropy, the coupling is taken to add to the polaron's mass as α = 203.54 would in a round band. The bands' mixing, which is left out, would make the polaron heavier. By direction and band, the masses run from about 3.9 to 260 or more, so one mass stands for them only roughly. The polaron's binding and mass are unsure, since so strongly coupled a carrier may well trap itself and hop, which a large polaron's model doesn't describe. None of these numbers for the holes counts as a value, since the crystal would distort, and since in r²SCAN another valley at Γ, or a flat stretch of the band, lies within 0.05 eV of their edge, and the model leaves that out."]}, "run_times": {"this_property": ["r²SCAN DFPT Γ-point phonons, permittivity and Born charges with their ground state (32 atoms, 30 k-points, further k-points of its own for the field's response): 72 s on 16 vCPUs (Intel Xeon).", "r²SCAN single point with band energies, 2 runs (32 atoms, 30 k-points): 19 s (bands at 105 k-points) and 37 s (bands at 196 k-points) on 16 vCPUs (Intel Xeon).", "r²SCAN single point with band energies, 2 runs (32 atoms, 30 k-points, bands at 5 k-points): 8 to 19 s each on 4 vCPUs.", "Together these used 36 vCPU-minutes."]}}